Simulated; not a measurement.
{"formula": "FeSn3(PO4)6", "space_group": "R3", "property": "orbital make-up of the electronic states", "method": {"name": "r²SCAN+U (U = 2.5 eV on Fe), with Löwdin's projections of the states", "program": "our DFT code", "known_error": "In our tests on eleven compounds of Cr to Ni, VASP's U, which acts on other orbitals than our DFT code's, gave the d states 1 to 9 points more of the valence edge, in one made the lowest empty state another band's, and moved the d states' centre up by up to 0.4 eV and the anion's p down by up to 0.6 in the five where those were compared, while another choice of orbitals often changes a share by 10 to 60% of itself."}, "notes": ["Our DFT code projects the states on free atoms' orbitals, made orthogonal by Löwdin's method, and our own script averages over energy, so counts and shares are approximate.", "A shell's centre is the mean energy of the middle 80% of its filled states, over all its element's atoms, and its marks are the means around their 10% and 90% points. Its count includes its share of the bonds, so a formally empty shell has one too.", "What a shell has below the lowest energy that is counted, as in the 2s bands of N, O and F, is left out, so its count can be short.", "Energies are from the valence-band top, and states are counted down to −12 eV, or −17 for Sn 5s. A shell may have gaps between its marks, so its centre is a mean and needn't be a level. Weight in a distant band can pull a mark far out, and the centre too.", "The U lowers the filled states of the shell that it acts on and raises the empty ones, so these figures depend on its size.", "The shares of the highest filled and the lowest empty state are means over any states that are degenerate with them. Those within 0.3 eV can differ, since a flatter band nearby can outweigh that state.", "The rest of the states lies in shells that aren't named, such as most elements' outer s, or in no orbital, as between the atoms. Most metals' empty p shells aren't projected on, so their neighbours' counts and shares take in part of that weight.", "These states are calculated without spin–orbit coupling, which would split Sn 5p.", "The remaining notes are on the crystal's structure and ground state.", "In our tests on oxides, the gap in r²SCAN with a U missed measured ones by 0.5 eV on average, and was about as often too wide as too narrow.", "r²SCAN+U can choose the wrong magnetic order, or give one to a crystal that really has none."], "caution": "The crystal's structure or ground state is in some doubt; see the notes after the results.", "structure": {"cell": {"a": 8.572, "c": 22.273}, "sites": [["Fe", "3a", 0, 0, -0.0005], ["Sn", "3a", 0, 0, 0.2149], ["Sn", "3a", 0, 0, 0.4967], ["Sn", "3a", 0, 0, 0.71], ["P", "9b", -0.0009, 0.2896, 0.1058], ["P", "9b", -0.0013, 0.7118, 0.6062], ["O", "9b", -0.0278, 0.7959, 0.2673], ["O", "9b", 0.0421, 0.2084, 0.0506], ["O", "9b", 0.0774, 0.2181, 0.7635], ["O", "9b", 0.0076, 0.8083, 0.5479], ["O", "9b", 0.1788, 0.7326, 0.3257], ["O", "9b", 0.1376, 0.4745, 0.8295], ["O", "9b", 0.1356, 0.4896, 0.1085], ["O", "9b", 0.1901, 0.7478, 0.6201]], "relaxed_in": "r²SCAN+U (U = 2.5 eV on Fe)", "starting_structure": "a calculated one from the Materials Project"}, "values": {"filled_shells": {"Fe 3d": {"electrons_per_atom": 5.6, "centre_eV": -5.21, "lower_mark_eV": -7.4, "upper_mark_eV": -1.5}, "Sn 5s": {"electrons_per_atom": 0.6, "centre_eV": -8.42, "lower_mark_eV": -9.7, "upper_mark_eV": -4.4}, "Sn 5p": {"electrons_per_atom": 0.9, "centre_eV": -5.71, "lower_mark_eV": -8.1, "upper_mark_eV": -2.3}, "P 3p": {"electrons_per_atom": 1.0, "centre_eV": -4.83, "lower_mark_eV": -6.8, "upper_mark_eV": -2.2}, "O 2p": {"electrons_per_atom": 5.0, "centre_eV": -2.62, "lower_mark_eV": -6.7, "upper_mark_eV": -0.4}}, "shares_within_0.3_eV_of_the_valence_band_top_percent": {"O 2p": 97, "Fe 3d": 2, "the rest": 2}, "shares_within_0.3_eV_of_the_conduction_band_bottom_percent": {"O 2p": 98, "the rest": 1}, "shares_of_the_highest_filled_state_percent": {"O 2p": 98, "the rest": 1}, "shares_of_the_lowest_empty_state_percent": {"O 2p": 97, "P 3p": 1, "the rest": 1}, "other_spins_edge_below_the_valence_band_top_eV": 0.05, "other_spins_edge_above_the_conduction_band_bottom_eV": 4.64, "top_and_bottom_have_opposite_spins": false}, "ground_state": {"method": "r²SCAN+U", "program": "our DFT code", "energy_above_hull_meV_per_atom": 102, "magnetic_order": "ferromagnetic"}, "notes_on_the_results": {"notes": ["The remaining notes are on the crystal's structure and ground state.", "The crystal's relaxation moved far from the starting structure.", "The electrons with a U may settle in several states, and this is the lowest that a search found in this cell."]}, "run_times": {"this_property": ["Our DFT code, r²SCAN+U single point with density of states (34 atoms, 4×4×4 k-mesh, 8×8×8 k-mesh for the density of states, spin-polarised): 3.4 min on 16 vCPUs (AMD EPYC)."]}}